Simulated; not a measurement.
{"formula": "GaMo4Se8", "space_group": "R3m", "property": "effective masses", "method": {"name": "r²SCAN without spin–orbit coupling or phonons, as the bare bands' conductivity masses, averaged over each edge's carriers at 300 K", "program": "The DFT code and BoltzTraP2 26.3.1", "known_error": "We have no test on magnets or on bands as narrow as its electrons' and holes', whose masses depend strongly on the functional, and whose real carriers often hop as small polarons."}, "notes": ["A carrier's mass is the harmonic mean over directions.", "The distance to the next band is the least at one k-point, among the states within 0.1 eV of the edge.", "A density-of-states mass is that of one band with both spins which would hold as many carriers.", "The moments are held in their order, which a real crystal may have lost at 300 K. Another order, even of nearly the same energy, can halve or double a heavy mass.", "Coordinates of k are in the reciprocal axes of the conventional cell.", "The remaining notes are on the crystal's structure and ground state.", "r²SCAN can choose the wrong magnetic order, or give one to a crystal that really has none."], "caution": "Some of these results are doubtful; see the notes after them.", "structure": {"cell": {"a": 7.292, "c": 17.546}, "sites": [["Ga", "3a", 0, 0, 0], ["Mo", "3a", 0, 0, 0.4061], ["Mo", "9b", 0.1986, 0.8014, 0.2003], ["Se", "3a", 0, 0, 0.1377], ["Se", "3a", 0, 0, 0.6344], ["Se", "9b", 0.182, 0.818, 0.4577], ["Se", "9b", 0.1818, 0.8182, 0.957]], "relaxed_in": "r²SCAN", "starting_structure": "a measured one from the Crystallography Open Database"}, "values": {"electron_mass_mₑ": 11, "electron_masses_by_direction_mₑ": {"in the ab plane": 10, "along c": 13}, "electron_density_of_states_mass_mₑ": 3.3, "effective_density_of_conduction_states_at_300_K_per_cm3": 1.5e+20, "conduction_bottom_at": "Γ", "distance_to_the_next_conduction_band_of_its_spin_eV": 0.8, "distance_to_the_conduction_bottom_of_the_other_spin_eV": 0.75, "hole_mass_mₑ": 7.1, "hole_masses_by_direction_mₑ": {"in the ab plane": 6.7, "along c": 8.1}, "hole_density_of_states_mass_mₑ": 7.7, "effective_density_of_valence_states_at_300_K_per_cm3": 5.4e+20, "valence_top_at": "zone-boundary point k = (0, 0.5, 1)", "distance_to_the_next_valence_band_of_its_spin_eV": 0.0, "distance_to_the_valence_top_of_the_other_spin_eV": 0.08}, "ground_state": {"method": "r²SCAN", "program": "dft", "energy_above_hull_meV_per_atom": 13, "magnetic_order": "ferromagnetic", "kind_of_order_is_decided_in_this_method": false}, "notes_on_the_results": {"notes": ["The gap of these bands, 0.41 eV, is well under HSE06's, 1.04, but HSE06 can overstate the gaps of such compounds, so either may be the nearer.", "The real crystal may be a metal, without these band edges.", "The remaining notes are on the crystal's structure and ground state.", "The magnetic order is undecided, since the lowest states are too close to rank with confidence.", "The gap depends on the order: in r²SCAN and on the same k-points, another state, with opposed spins and no net moment, has a gap that is 0.09 eV wider.", "In r²SCAN, a gap as narrow as this crystal's is often half the real one, or less."]}, "run_times": {"this_property": ["r²SCAN single point with band energies, 5 runs (13 atoms, 6×6×6 k-mesh, spin-polarised): from 24 s (bands at 32 k-points) to 99 s (bands at 191 k-points) on 16 vCPUs (AMD EPYC), summing to 5.5 min.", "BoltzTraP2, band interpolation and Boltzmann transport (13 atoms, 6 bands, 258 irreducible k-points): 5 s on 4 vCPUs (AMD EPYC).", "Together these used 89 vCPU-minutes."]}}